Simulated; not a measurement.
{"formula": "Cu3VS4", "space_group": "P-43m", "property": "the electronic and static permittivities, Born charges and optical vibrations at Γ", "method": {"name": "the dielectric response, starting from the crystal as relaxed in B3LYP", "program": "our DFT code", "run_in": "B3LYP", "as_run": ["Our DFT code calculated the response to a field and the vibrations at Γ by perturbation theory in B3LYP, for the relaxed crystal. The force constants come from a coarser k-mesh than usual, and are corrected by the change that r²SCAN shows between the two."], "by_quantity": ["birefringence: B3LYP, of the electrons alone, at long wavelengths; in size", "refractive index: B3LYP, of the electrons alone, at long wavelengths"], "in_general": "Perturbation theory gives the electronic permittivity and, except in most magnets, the Born charges. Where it can't take the ground state's functional, another stands in. Harmonic vibrations give the ions' part. Against measurements, r²SCAN's electronic permittivity was typically 5% off (HSE06's 2%), at worst 31% high or 66% low, and the top frequency 3%. Across 120 crystals, r²SCAN's static permittivity was typically 4% off below 20, and 21% above. Our DFT code gives the electrons' response and force constants. A repeat uses VASP. Our own scripts take slopes where runs give only forces or Berry phases, impose symmetry and sum rules, find the modes, and apply Gonze and Lee's formulas."}, "notes": ["Our DFT code calculated the response to a field and the vibrations at Γ by perturbation theory in B3LYP, for the relaxed crystal. The force constants come from a coarser k-mesh than usual, and are corrected by the change that r²SCAN shows between the two."], "structure": {"cell": {"a": 5.567}, "sites": [["Cu", "3c", 0, 0.5, 0.5], ["V", "1b", 0.5, 0.5, 0.5], ["S", "4e", 0.2721, 0.2721, 0.2721]], "relaxed_in": "B3LYP", "starting_structure": "a measured one from the Crystallography Open Database"}, "values": {"electronic_permittivity": 5.43, "static_permittivity": 5.8, "refractive_index": 2.331, "birefringence": 0, "lowest_optical_vibration_at_Γ_in_cm⁻¹": 84, "highest_vibration_at_Γ_without_the_longitudinal_shift_in_cm⁻¹": 445, "highest_vibration_at_Γ_with_the_longitudinal_shift_in_cm⁻¹": 458}, "notes_on_the_results": {"notes": ["Electronic permittivity ε∞, with the ions held: 5.43. Well below the gap and above the vibrations, the mean gives a refractive index of 2.331.", "Born charges in e, as means over directions: Cu +0.26, V +1.99, S −0.69 (principal values −1.85, −0.11 and −0.11).", "Static permittivity, with the ions free and the cell held: 5.82. Of the 0.39 that the ions add to the mean, 0.31 comes from the vibration at 445 cm⁻¹ (kinetic energy 50% V and 48% S) and 0.07 from that at 181 cm⁻¹ (47% Cu, 28% S and 24% V). The polar vibrations' mean frequency, weighted by what each adds and taken over inverse squares, is 322 cm⁻¹. That leaves out those under 181 cm⁻¹, which together add only 0.01.", "Optical vibrations at Γ, without the longitudinal shift, in cm⁻¹: 84 (×3), 134* (×3), 181* (×3), 233 (×3), 276* (×3), 289 (×2), 399, 445* (×3). Those marked * are infrared-active. The lowest one's kinetic energy is 89% Cu and 11% S, and the highest one's 50% V and 48% S. With the field that a long polar wave brings, the highest frequency in any direction is 458 cm⁻¹."]}, "run_times": {"this_calculation": ["Our DFT code, B3LYP DFPT Γ-point phonons with their ground state (8 atoms, 54 k-points): 3.2 min on 16 vCPUs (AMD EPYC).", "Our DFT code, r²SCAN DFPT Γ-point phonons with their ground state (8 atoms, 54 k-points): 2.3 min on 4 vCPUs (Intel Xeon).", "Our DFT code, r²SCAN DFPT Γ-point phonons with their ground state (8 atoms, 128 k-points): 74 s on 16 vCPUs (Intel Xeon).", "Our DFT code, B3LYP single point (8 atoms, 54 k-points): 51 s on 16 vCPUs (AMD EPYC).", "Our DFT code, B3LYP DFPT permittivity and Born charges with their ground state (8 atoms, 54 k-points): 91 s on 16 vCPUs (Intel Xeon).", "Together these used 2.0 vCPU-hours."]}}